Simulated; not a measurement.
{"material": "amorphous SiO₂/largely crystalline HfO₂ with an oxide layer of 50% Ba and 50% Li", "family": "dipole layers between amorphous silica and largely crystalline hafnia", "design": {"dopant": "Li", "codopant": "Ba", "share": 50}, "added_cations_1e14_per_cm2": {"Ba": 3.63, "Li": 3.63}, "method": "Learned potentials made this structure. NEP89 quenched the two films, and PET-MAD relaxed them, and then, with every mass set to 25 u, melted the middle of the stack at 5000 K, held it at 3200 K for 4.5 ps, cooled it to 1400 K in 9 ps and then to 100 K, and relaxed it. r²SCAN at 500 eV (PAW, Γ point, dipole correction) then relaxed it for up to 12 steps, towards 0.12 eV/Å. Atoms tagged 0 stayed where the potentials put them, and those tagged 2 moved as one body. The undoped stacks' and crystalline oxides' values were calculated beforehand in the DFT code, with the same PAW files. A threshold shift is the vacuum step of a blank, which is the same stack with a layer of HfO₂, less this stack's.", "check_against_measurements": "This method missed its check: for six elements, differences between mean shifts were 0.32 V off, where 0.25 was allowed and predicting no change gives 0.44. That supports a large change's direction, and not its size. The other quantities are unchecked. No measured shift was compared for Ba. No measured shift was compared for Li.", "limits": "There is no silicon channel, gate metal or fixed charge, and the layer was put at the interface by hand. The potentials have no explicit long-range electrostatics. PET-MAD's energies favour large dipoles more than r²SCAN's do, so it probably exaggerates differences between layers. The slab's free faces can set its gap. The melt's height is fixed by an assumed volume for each oxide, which the added thickness mostly repeats.", "note": "This is one small glass. Its step scatters from glass to glass by 0.6 to 1.2 V, depending on the layer, so only the mean of many is a prediction. A state's shares are as the DFT code divides it among the atoms, and another division would give other shares.", "zero_of_the_shifts": "The blank only adds HfO₂ to HfO₂, which should shift nothing, yet its vacuum step lies 0.26 ± 0.05 V from that of the stack with no layer, for an unknown cause. So the zero of these shifts is unsure by about that much, and those from the blank were mostly more negative than the measured ones.", "threshold_shift_of_all_cells_V": {"mean": -1.158, "standard_error": 0.077, "cells": 126, "mean_from_the_stack_with_no_layer": -0.893}, "r2SCAN": {"vacuum_step_hafnia_less_silica_eV": -0.283, "slab_gap_eV": 3.87, "highest_filled_state_shares": {"Si": 0.0, "O": 0.9, "Hf": 0.04, "Li": 0.0, "Ba": 0.06}, "lowest_empty_state_shares": {"Si": 0.33, "O": 0.63, "Hf": 0.0, "Li": 0.03, "Ba": 0.01}, "threshold_shift_V": -1.8, "largest_force_left_eV_per_angstrom": 0.11, "dopants": {"Ba": {"effective_coordination_number": 5.63, "oxygen_bond_angstrom": 2.703, "share_of_its_oxygens_on_Si": 0.65, "share_of_its_oxygens_on_Hf": 0.6}, "Li": {"effective_coordination_number": 3.06, "oxygen_bond_angstrom": 1.977, "share_of_its_oxygens_on_Si": 0.92, "share_of_its_oxygens_on_Hf": 0.25}}, "Si_O_Si_bridges": 42, "oxygens_on_one_Si": 12, "O_O_bonds": 0}, "structure_from_the_learned_potentials": {"cell_angstrom": [10.5, 10.5, 28.0], "elements": "Si Si Si O O Si O Si O O O O O Si O Si O Si O O O Si O O Si O O O O O Si Si Si O Si Si O Si O O O O Si O Si O O O O O Si Si O O O Si Si O O O Si O O Si O O O O O O O O Hf O O O Hf O O O O O O O O O O O Hf Hf O O O O Hf O Hf Hf Hf Hf Hf O O O O Hf O Hf O Hf Hf O O O O Hf O O Hf O Hf Hf Hf O O Hf Hf O Hf Hf O O O O Hf O O O O O O O O O O O Li Ba Ba Li Ba O O O Li Li O Ba", "tags": "10000010011110101010001000001111110011000001101000111111111011110110100012221221221222211111122111212121121212221121112221122111221221211122122111111111111111", "positions_angstrom": [[3.25, 6.618, 11.64], [4.351, 6.326, 8.632], [2.448, 8.462, 7.783], [2.838, 4.144, 5.943], [7.627, 9.33, 5.085], [5.653, 1.527, 7.533], [4.894, 0.989, 8.851], [7.677, 0.293, 5.78], [6.146, 0.677, 6.213], [3.912, 6.188, 13.036], [7.966, 7.796, 11.907], [4.035, 6.348, 10.241], [3.942, 10.168, 13.22], [7.079, 5.138, 5.886], [8.096, 10.299, 11.275], [1.261, 4.443, 6.193], [0.361, 3.65, 10.126], [0.442, 7.311, 6.134], [2.19, 1.76, 8.756], [1.574, 8.473, 6.4], [0.241, 3.421, 5.392], [9.214, 2.897, 5.708], [3.082, 8.275, 11.683], [8.537, 1.519, 5.049], [8.112, 7.9, 5.715], [5.745, 7.101, 8.474], [7.882, 7.853, 7.336], [10.353, 6.924, 7.585], [1.803, 5.862, 11.551], [0.29, 0.033, 11.223], [10.388, 7.824, 9.003], [9.457, 10.415, 10.364], [8.769, 6.56, 11.101], [2.7, 3.924, 10.049], [7.291, 6.694, 8.325], [4.309, 4.074, 6.622], [3.334, 0.064, 10.644], [7.249, 9.233, 12.123], [3.362, 9.729, 8.131], [4.557, 2.524, 6.934], [8.149, 4.062, 5.324], [8.451, 0.153, 7.198], [8.473, 1.536, 8.066], [9.512, 9.169, 9.257], [3.35, 0.588, 9.069], [7.405, 5.312, 7.477], [1.441, 8.376, 9.071], [3.285, 7.091, 7.698], [7.002, 2.208, 8.136], [9.685, 7.836, 5.281], [4.119, 9.575, 11.743], [1.474, 4.297, 11.18], [7.856, 6.389, 9.764], [3.803, 4.88, 15.407], [1.675, 3.345, 12.421], [8.48, 9.748, 14.895], [4.52, 6.162, 14.645], [9.152, 1.247, 9.482], [9.751, 9.013, 14.274], [4.376, 4.826, 8.056], [3.691, 1.165, 13.979], [8.998, 5.42, 12.135], [2.074, 1.205, 14.064], [1.545, 3.34, 9.002], [0.984, 4.418, 7.813], [4.496, 2.306, 13.214], [5.684, 9.219, 11.548], [9.368, 2.627, 7.306], [8.658, 0.774, 15.439], [7.318, 6.586, 5.151], [1.026, 5.926, 5.555], [5.529, 4.662, 5.696], [1.284, 9.815, 18.799], [3.771, 6.319, 21.128], [6.258, 1.073, 22.888], [3.771, 9.818, 21.13], [6.585, 2.821, 18.783], [6.301, 6.319, 20.931], [1.054, 6.315, 20.952], [5.171, 4.512, 19.263], [6.258, 4.57, 22.885], [3.459, 1.065, 22.948], [2.675, 9.768, 17.15], [8.698, 8.067, 22.951], [1.013, 4.566, 22.908], [6.258, 8.075, 22.881], [9.028, 2.812, 21.136], [7.686, 0.81, 18.618], [6.408, 9.767, 18.859], [3.902, 7.962, 17.548], [2.677, 6.311, 17.3], [7.678, 4.537, 19.053], [5.231, 9.701, 17.256], [6.3, 9.826, 20.927], [2.31, 6.316, 22.531], [10.399, 8.087, 19.314], [1.315, 6.31, 18.828], [9.183, 4.588, 17.459], [10.146, 1.064, 21.431], [9.258, 1.2, 17.392], [7.551, 9.817, 22.516], [10.494, 6.455, 17.277], [1.055, 9.817, 20.95], [7.665, 8.165, 18.957], [2.461, 4.538, 19.034], [2.31, 2.814, 22.531], [7.96, 8.864, 16.176], [10.143, 4.564, 21.434], [5.272, 2.857, 17.258], [7.551, 6.317, 22.518], [2.31, 9.816, 22.532], [9.027, 9.815, 21.134], [2.421, 8.092, 19.028], [2.45, 1.027, 18.971], [6.303, 2.815, 20.928], [1.359, 2.795, 18.827], [2.75, 2.798, 17.184], [5.16, 1.054, 19.211], [7.551, 2.813, 22.517], [3.458, 8.066, 22.947], [4.889, 4.568, 21.412], [3.899, 4.593, 17.542], [6.592, 6.259, 18.822], [1.055, 2.81, 20.949], [3.774, 2.817, 21.132], [9.17, 7.987, 17.63], [3.918, 1.054, 17.47], [9.384, 4.493, 15.512], [4.888, 8.07, 21.41], [4.89, 1.068, 21.411], [4.139, 7.653, 15.316], [1.014, 8.068, 22.908], [8.697, 4.563, 22.949], [10.444, 4.566, 19.213], [10.144, 8.066, 21.433], [5.117, 8.054, 19.282], [10.404, 1.083, 19.25], [10.325, 9.796, 17.298], [1.014, 1.068, 22.908], [8.7, 1.063, 22.95], [0.073, 2.754, 17.251], [9.028, 6.316, 21.139], [3.457, 4.568, 22.946], [7.993, 6.286, 17.281], [5.208, 6.28, 17.408], [10.188, 6.993, 10.365], [1.081, 1.427, 12.347], [8.43, 6.505, 14.388], [6.461, 3.147, 14.896], [5.333, 9.465, 15.28], [1.655, 9.206, 14.814], [4.365, 0.886, 15.434], [7.219, 9.628, 13.73], [7.985, 2.863, 17.243], [3.624, 3.158, 11.908], [1.565, 9.286, 10.804], [6.06, 5.768, 14.483], [1.314, 3.703, 14.967]]}, "structure_after_r2SCAN": {"cell_angstrom": [10.5, 10.5, 28.0], "elements": "Si Si Si O O Si O Si O O O O O Si O Si O Si O O O Si O O Si O O O O O Si Si Si O Si Si O Si O O O O Si O Si O O O O O Si Si O O O Si Si O O O Si O O Si O O O O O O O O Hf O O O Hf O O O O O O O O O O O Hf Hf O O O O Hf O Hf Hf Hf Hf Hf O O O O Hf O Hf O Hf Hf O O O O Hf O O Hf O Hf Hf Hf O O Hf Hf O Hf Hf O O O O Hf O O O O O O O O O O O Li Ba Ba Li Ba O O O Li Li O Ba", "tags": "10000010011110101010001000001111110011000001101000111111111011110110100012221221221222211111122111212121121212221121112221122111221221211122122111111111111111", "positions_angstrom": [[3.141, 6.513, 11.569], [4.351, 6.326, 8.632], [2.448, 8.462, 7.783], [2.838, 4.144, 5.943], [7.627, 9.33, 5.085], [5.653, 1.527, 7.533], [4.887, 0.985, 8.848], [7.677, 0.293, 5.78], [6.146, 0.677, 6.213], [3.774, 5.945, 12.919], [7.864, 7.628, 11.858], [3.997, 6.299, 10.21], [3.903, 9.975, 13.16], [7.079, 5.138, 5.886], [8.025, 10.147, 11.203], [1.261, 4.443, 6.193], [0.289, 3.566, 10.067], [0.442, 7.311, 6.134], [2.176, 1.738, 8.734], [1.574, 8.473, 6.4], [0.241, 3.421, 5.392], [9.214, 2.897, 5.708], [2.996, 8.167, 11.63], [8.537, 1.519, 5.049], [8.112, 7.9, 5.715], [5.745, 7.101, 8.474], [7.882, 7.853, 7.336], [10.353, 6.924, 7.585], [1.662, 5.836, 11.445], [0.225, -0.024, 11.198], [10.377, 7.844, 8.981], [9.396, 10.366, 10.334], [8.798, 6.499, 11.064], [2.626, 3.89, 10.073], [7.291, 6.694, 8.325], [4.309, 4.074, 6.622], [3.297, -0.016, 10.613], [7.157, 9.073, 12.026], [3.362, 9.729, 8.131], [4.557, 2.524, 6.934], [8.149, 4.062, 5.324], [8.451, 0.153, 7.198], [8.473, 1.536, 8.066], [9.491, 9.182, 9.17], [3.343, 0.579, 9.07], [7.405, 5.312, 7.477], [1.434, 8.382, 9.057], [3.285, 7.091, 7.698], [7.002, 2.208, 8.136], [9.685, 7.836, 5.281], [4.065, 9.442, 11.668], [1.335, 4.254, 11.159], [7.908, 6.316, 9.716], [3.597, 4.58, 15.253], [1.54, 3.321, 12.412], [8.327, 9.464, 14.771], [4.352, 5.854, 14.533], [9.096, 1.23, 9.499], [9.588, 8.748, 14.112], [4.376, 4.826, 8.056], [3.565, 0.97, 13.876], [9.147, 5.328, 12.032], [1.947, 0.998, 13.902], [1.522, 3.308, 8.992], [0.984, 4.418, 7.813], [4.375, 2.109, 13.122], [5.611, 9.062, 11.408], [9.368, 2.627, 7.306], [8.506, 0.479, 15.324], [7.318, 6.586, 5.151], [1.026, 5.926, 5.555], [5.529, 4.662, 5.696], [1.086, 9.467, 18.644], [3.557, 5.959, 20.972], [6.044, 0.712, 22.732], [3.557, 9.458, 20.974], [6.362, 2.469, 18.645], [6.087, 5.959, 20.775], [0.84, 5.955, 20.796], [4.957, 4.171, 19.111], [6.044, 4.21, 22.729], [3.245, 0.705, 22.792], [2.46, 9.44, 16.985], [8.484, 7.707, 22.795], [0.799, 4.205, 22.752], [6.044, 7.715, 22.725], [8.814, 2.452, 20.98], [7.474, 0.439, 18.477], [6.192, 9.417, 18.71], [3.692, 7.623, 17.39], [2.463, 5.968, 17.151], [7.457, 4.198, 18.898], [5.02, 9.364, 17.1], [6.086, 9.466, 20.771], [2.096, 5.956, 22.375], [10.195, 7.715, 19.15], [1.101, 5.965, 18.669], [8.94, 4.239, 17.338], [9.932, 0.704, 21.275], [9.061, 0.856, 17.29], [7.337, 9.457, 22.36], [10.282, 6.09, 17.094], [0.841, 9.457, 20.794], [7.458, 7.831, 18.795], [2.25, 4.199, 18.883], [2.096, 2.454, 22.375], [7.796, 8.532, 16.008], [9.929, 4.204, 21.278], [5.069, 2.532, 17.12], [7.337, 5.956, 22.362], [2.096, 9.456, 22.376], [8.814, 9.455, 20.978], [2.214, 7.753, 18.868], [2.239, 0.682, 18.826], [6.089, 2.455, 20.772], [1.154, 2.458, 18.683], [2.535, 2.464, 17.041], [4.949, 0.707, 19.061], [7.337, 2.453, 22.361], [3.244, 7.706, 22.791], [4.675, 4.208, 21.256], [3.697, 4.248, 17.396], [6.371, 5.927, 18.668], [0.841, 2.45, 20.793], [3.56, 2.457, 20.976], [8.971, 7.638, 17.485], [3.711, 0.726, 17.343], [9.042, 4.108, 15.366], [4.674, 7.71, 21.254], [4.677, 0.708, 21.255], [3.964, 7.344, 15.186], [0.8, 7.707, 22.752], [8.483, 4.203, 22.793], [10.228, 4.222, 19.063], [9.93, 7.706, 21.277], [4.908, 7.696, 19.118], [10.198, 0.733, 19.098], [10.122, 9.448, 17.155], [0.801, 0.708, 22.752], [8.487, 0.703, 22.794], [-0.142, 2.424, 17.113], [8.814, 5.956, 20.983], [3.243, 4.208, 22.79], [7.778, 5.953, 17.139], [5.002, 5.932, 17.242], [10.173, 7.077, 10.368], [0.997, 1.385, 12.262], [8.234, 6.213, 14.306], [6.404, 2.813, 14.794], [5.094, 9.196, 15.131], [1.492, 8.981, 14.615], [4.19, 0.645, 15.334], [7.061, 9.437, 13.623], [7.778, 2.497, 17.144], [3.518, 3.255, 12.054], [1.504, 9.244, 10.805], [5.885, 5.442, 14.347], [1.074, 3.458, 14.93]]}, "run_times": ["melt and quench of 2 cells with the learned potential PET-MAD, 64 runs (158 atoms): 1,966 to 4,964 s each on 4 vCPUs (AMD EPYC, Intel Xeon).", "r²SCAN relaxation, 126 runs (158 atoms): 101 to 1,729 s each on 16 vCPUs (AMD EPYC, Intel Xeon).", "HSE06 single point, 4 runs (158 atoms): 410 to 620 s each on 16 vCPUs (AMD EPYC)."]}